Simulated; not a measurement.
{"formula": "SnGeO3", "space_group": "R-3", "property": "spin–orbit splittings at the band edges", "method": {"name": "r²SCAN with spin–orbit coupling", "program": "dft", "known_error": "In our tests on 11 semiconductors with no atom heavier than tellurium, r²SCAN's split-off energies were typically 5% under the measured ones (in Carrier and Wei, arXiv:cond-mat/0403409), while its gaps are usually too narrow, and its spin splittings have had only one test against measurement (Sakano et al., arXiv:1205.3005)."}, "notes": ["The bands, and so the gap, were made self-consistent with spin–orbit coupling, with no atom moved.", "The crystal has an inversion, which with time reversal keeps every level twofold, so no band's spins are split.", "Coordinates of k are in the reciprocal axes of the conventional cell.", "The remaining notes are on the crystal's structure and ground state.", "The gap in r²SCAN+rVV10 is typically 20 to 30% too narrow, by our tests."], "caution": "The crystal's structure or ground state is in some doubt; see the notes after the results.", "structure": {"cell": {"a": 4.924, "c": 20.86}, "sites": [["Sn", "6c", 0, 0, 0.1055], ["Ge", "6c", 0, 0, 0.3332], ["O", "18f", 0.0005, 0.3638, 0.0499]], "relaxed_in": "r²SCAN+rVV10", "starting_structure": "a calculated one from the Open Quantum Materials Database"}, "values": {"r²SCAN_gap_without_the_coupling_eV": 2.33, "r²SCAN_gap_with_the_coupling_eV": 2.32, "valence_top_at": "Γ", "conduction_bottom_at": "near k = (0.33, 0.28, 0.41)", "valence_spin_splitting_meV": 0, "valence_spin_splitting_coefficient_α_eV_Å": 0, "conduction_spin_splitting_meV": 0, "conduction_spin_splitting_coefficient_α_eV_Å": 0}, "ground_state": {"method": "r²SCAN+rVV10", "program": "dft", "energy_above_hull_meV_per_atom": 22, "magnetic_order": "none"}, "notes_on_the_results": {"notes": ["Without the coupling, neither edge is a threefold level that lies clear of the other bands, so no split-off energy is given.", "The remaining notes are on the crystal's structure and ground state.", "Only estimates put some other structures of this formula higher, so one may still be lower. They rest partly on a stored DFT result in the DFT code's r²SCAN, shifted by a fit to the scale of the DFT code's r²SCAN+rVV10, and partly on structures that a learned potential relaxed, and DFT didn't."]}, "run_times": {"this_property": ["r²SCAN single point, 2 runs (10 atoms): 6 s (81 k-points) and 10 s (320 k-points) on 4 vCPUs (Intel Xeon).", "r²SCAN single point with band energies, 3 runs (10 atoms, 81 k-points): from 8 s (bands at 38 k-points) to 11 s (bands at 69 k-points) on 4 vCPUs (Intel Xeon), summing to 28 s.", "r²SCAN+SOC single point with band energies (10 atoms, 81 k-points, with a search for the band edges): 59 s on 16 vCPUs (AMD EPYC).", "Together these used 19 vCPU-minutes."]}}